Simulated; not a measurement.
{"formula": "HfZr3N", "space_group": "Pmn2_1", "property": "relaxed structure and formation energy", "method": {"name": "r²SCAN", "program": "dft", "known_error": "On compounds other than oxides and halides in our tests, it missed measured formation enthalpies by 0.06 eV per atom and volumes by 1.6% on average. Its competing phases and elements may have used one too. Put on one zero, their energies agreed within 0.13 meV per atom in nine of ten, but about one magnetic run in fifty ended in another state."}, "notes": ["A learned potential took the relaxation's first steps, and DFT finished it. No distortion of lower symmetry was looked for, except any that an order of spins or orbitals brings, so the crystal may be unstable against one.", "The values with spin–orbit coupling rest on a further run, with no atom moved. All the others leave it out.", "The hull is built from a list of measured and predicted phases of these elements, in the same method. Most of those were relaxed by a learned potential and then loosely by DFT, which in a few left the potential's cell as it was.", "In our tests the cohesive energies of 22 transition metals missed by 0.4 eV per atom on average, and a compound carries its elements' errors in proportion.", "The states at the Fermi level are averaged over about 0.1 eV.", "A label such as Zr1 counts that element's sites, in the structure's order.", "The formation energy is relative to hcp Hf, ω-Zr (lower in r²SCAN than its usual form) and N₂ molecules.", "Our list of phases has no other structure of this formula, so none was compared."], "structure": {"cell": {"a": 6.534, "b": 5.662, "c": 5.19}, "sites": [["Hf", "2a", 0, 0.1755, 0], ["Zr", "2a", 0, 0.828, 0.4912], ["Zr", "4b", 0.2498, 0.3462, 0.496], ["N", "2a", 0, 0.4972, 0.2438]], "relaxed_in": "r²SCAN", "before_relaxation": {"source": "a calculated one from the Alexandria database", "space_group": "Pmn2_1", "cell": {"a": 6.563, "b": 5.654, "c": 5.209}, "sites": [["Hf", "2a", 0, 0.1764, 0], ["Zr", "2a", 0, 0.8265, 0.4953], ["Zr", "4b", 0.25, 0.3428, 0.4986], ["N", "2a", 0, 0.4951, 0.2451]]}}, "values": {"formation_energy_eV_per_atom": -0.825, "energy_above_hull_meV_per_atom": 17, "cohesive_energy_eV_per_atom": 6.47, "band_gap_eV": 0.0, "states_at_fermi_level_per_eV_per_atom": 0.61, "unenhanced_sommerfeld_coefficient_mJ_per_K2_per_mol_of_atoms": 1.43, "density_g_per_cm3": 8.06, "volume_Å3_per_atom": 19.2, "magnetic_order": "none", "formation_energy_with_spin_orbit_eV_per_atom": -0.826, "band_gap_with_spin_orbit_eV": 0.0, "states_at_fermi_level_with_spin_orbit_per_eV_per_atom": 0.6, "dimensions_of_bonding": 3, "is_polar": true, "nearest_neighbours_Å": {"Hf–N": 2.22, "Zr–N": 2.26}, "neighbours": {"Hf": "1 N at 2.22 Å and 12 Zr at 3.16 to 3.38 Å", "Zr1": "1 N at 2.27 Å, 8 Zr at 3.18 to 3.36 Å and 4 Hf (1 at 3.22, 2 at 3.27 and 1 at 3.29 Å)", "Zr2": "2 N at 2.26 Å (135° apart), 8 Zr at 3.13 to 3.36 Å and 4 Hf at 3.16 to 3.38 Å", "N": "1 Hf at 2.22 Å and 5 Zr (4 at 2.26 and 1 at 2.27 Å) [NHfZr₅ octahedron]"}, "lowest_mixture_of_other_formulas": [{"formula": "Zr2N", "space_group": "P4_2/mnm", "share_of_atoms": 0.525, "formation_energy_eV_per_atom": -1.38, "structure_is_from": "the Materials Project"}, {"formula": "HfZr2", "space_group": "P6/mmm", "share_of_atoms": 0.375, "formation_energy_eV_per_atom": -0.03, "structure_is_from": "OQMD"}, {"formula": "Hf3N", "space_group": "P6_322", "share_of_atoms": 0.1, "formation_energy_eV_per_atom": -1.051, "structure_is_from": "Alexandria"}], "energy_above_that_mixture_meV_per_atom": 17}, "notes_on_the_results": {"notes": ["The relaxed crystal is itself among the listed phases, one from Alexandria.", "No lower state came from starting with parallel or opposed spins."]}, "run_times": {"relaxation_and_ground_state": ["The learned potential PET-MAD, first guess at the structure, which DFT may not use (10 atoms): 11 s on 4 vCPUs (Intel Xeon).", "r²SCAN single point, 7 runs (10 atoms): from 19 s (160 k-points, light settings) to 46 s (480 k-points) on 4 vCPUs (AMD EPYC), summing to 3.8 min.", "r²SCAN single point, 5 runs (spin-polarised, light settings): from 15 s (10 atoms, 160 k-points) to 27 s (20 atoms, 80 k-points) on 16 vCPUs (AMD EPYC), summing to 1.8 min.", "r²SCAN relaxation (10 atoms, 200 k-points, 7 steps): 21 s on 16 vCPUs (AMD EPYC).", "r²SCAN single point with band energies (10 atoms, 240 k-points, bands at 210 k-points): 20 s on 16 vCPUs (AMD EPYC).", "r²SCAN single point with density of states (10 atoms, 108 k-points, 864-point k-mesh for the density of states): 13 s on 16 vCPUs (AMD EPYC).", "r²SCAN+SOC single point with density of states (10 atoms, 108 k-points, 864-point k-mesh for the density of states): 66 s on 16 vCPUs (AMD EPYC).", "Together these used 77 vCPU-minutes."]}}